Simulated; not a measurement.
{"formula": "PdPt4Se8", "space_group": "R-3m", "property": "band gap", "method": {"name": "HSE06, without phonons or spin–orbit coupling, but for the values that name the coupling", "program": "dft", "known_error": "In our tests HSE06 closed several narrow gaps, of up to 0.3 eV, and an optical one of 0.75 eV. A zero can also be false where the real crystal has a lower symmetry."}, "notes": ["The calculation keeps the crystal's symmetry, so it could miss a gap that needs orbitals or charges to order, or atoms to pair."], "structure": {"cell": {"a": 7.424, "c": 18.385}, "sites": [["Pd", "3a", 0, 0, 0], ["Pt", "3b", 0, 0, 0.5], ["Pt", "9d", 0.5, 0, 0.5], ["Se", "6c", 0, 0, 0.2387], ["Se", "18h", 0.1611, 0.8389, 0.0933]], "relaxed_in": "r²SCAN", "starting_structure": "a calculated one from the Alexandria database"}, "values": {"band_gap_eV": 0.0, "band_gap_with_spin_orbit_eV": 0.0}, "ground_state": {"method": "r²SCAN", "program": "dft", "energy_above_hull_meV_per_atom": 57, "band_gap_eV": 0.0, "band_gap_with_spin_orbit_eV": 0.0, "magnetic_order": "none"}, "notes_on_the_results": {"notes": ["When HSE06 is made self-consistent with spin–orbit coupling, there is still no gap."]}, "run_times": {"this_property": ["HSE06 single point with band energies (13 atoms, 4×4×4 k-mesh, bands at 2 k-points): 95 s on 16 vCPUs (Intel Xeon).", "HSE06 single point (13 atoms, 4×4×4 k-mesh): 65 s on 16 vCPUs (Intel Xeon).", "r²SCAN+SOC single point with band energies (13 atoms, 98 k-points, with a search for the band edges over many further k-points): 36 s on 16 vCPUs (Intel Xeon).", "HSE06+SOC single point (13 atoms, 4×4×4 k-mesh): 3.9 min on 32 vCPUs (Intel Xeon).", "Together these used 3.0 vCPU-hours."]}}